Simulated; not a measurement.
{"formula": "La2Rh3PdGe4", "space_group": "P-4m2", "property": "orbital make-up of the electronic states", "method": {"name": "r²SCAN, with Löwdin's projections of the states", "program": "our DFT code", "known_error": "In our tests on 61 crystals, our DFT code and VASP agreed within 0.05 eV on a centre and 1 point on a share nine times in ten, but another choice of orbitals often changes a share by 10 to 60% of itself, and typically moves a centre by 0.1 eV, or by 0.3 for an early metal's d and 0.7 for a metal's p."}, "notes": ["Our DFT code projects the states on free atoms' orbitals, made orthogonal by Löwdin's method, and our own script averages over energy, so counts and shares are approximate.", "A shell's centre is the mean energy of the middle 80% of its filled states, over all its element's atoms, and its marks are the means around their 10% and 90% points. Its count includes its share of the bonds, so a formally empty shell has one too.", "Energies are from the Fermi level, and states are counted down to −12 eV, or −17 for La 5d, Ge 4s and Ge 4p. A shell may have gaps between its marks, so its centre is a mean and needn't be a level. Weight in a distant band can pull a mark far out, and the centre too.", "Densities of states are of both spins, and are converged to about 5%, except beside narrow peaks and in dips. Those at the Fermi level are averaged over about 0.1 eV, so beside a steep edge they take in its tail.", "The rest of the states lies in shells that aren't named, such as most elements' outer s, or in no orbital, as between the atoms. Most metals' empty p shells aren't projected on, so their neighbours' counts and shares take in part of that weight.", "The d shell of La is wide enough to take in part of the neighbours' states, so its weight in the filled states and at the Fermi level can be too high.", "The f shell of La is empty in the free atom, so its count is mixed in from other states, and its weight in the filled states and at the Fermi level depends much on the projection."], "structure": {"cell": {"a": 4.337, "c": 10.018}, "sites": [["La", "2g", 0, 0.5, 0.2573], ["Rh", "1a", 0, 0, 0], ["Rh", "2g", 0, 0.5, 0.6241], ["Pd", "1b", 0.5, 0.5, 0], ["Ge", "1c", 0.5, 0.5, 0.5], ["Ge", "1d", 0, 0, 0.5], ["Ge", "2g", 0, 0.5, 0.8697]], "relaxed_in": "r²SCAN", "starting_structure": "a calculated one from the Alexandria database"}, "values": {"filled_shells": {"La 5d": {"electrons_per_atom": 2.1, "centre_eV": -2.63, "lower_mark_eV": -7.9, "upper_mark_eV": -0.3}, "La 4f": {"electrons_per_atom": 0.2, "centre_eV": -1.88, "lower_mark_eV": -5.2, "upper_mark_eV": -0.2}, "Rh 4d": {"electrons_per_atom": 8.4, "centre_eV": -2.66, "lower_mark_eV": -4.6, "upper_mark_eV": -1.1}, "Pd 4d": {"electrons_per_atom": 9.2, "centre_eV": -3.68, "lower_mark_eV": -5.0, "upper_mark_eV": -2.1}, "Ge 4s": {"electrons_per_atom": 1.4, "centre_eV": -9.02, "lower_mark_eV": -10.2, "upper_mark_eV": -4.3}, "Ge 4p": {"electrons_per_atom": 2.7, "centre_eV": -3.29, "lower_mark_eV": -5.8, "upper_mark_eV": -0.5}}, "states_at_the_fermi_level_per_eV_per_atom": 0.67, "mean_states_per_eV_per_atom_in_ranges_from_the_fermi_level": {"−1.5 to 0 eV": 0.6, "−0.3 to 0 eV": 0.75, "0 to 0.3 eV": 0.6, "0 to 1.5 eV": 0.46}, "shares_at_the_fermi_level_percent": {"Rh 4d": 30, "Ge 4p": 29, "La 5d": 22, "Pd 4d": 8, "Ge 4s": 2, "La 4f": 2, "the rest": 6}, "states_at_the_fermi_level_per_eV_per_atom_of_its_element": {"La 5d": 0.74, "La 4f": 0.081, "Rh 4d": 0.67, "Pd 4d": 0.51, "Ge 4s": 0.041, "Ge 4p": 0.48}}, "ground_state": {"method": "r²SCAN", "program": "our DFT code", "energy_above_hull_meV_per_atom": 35, "magnetic_order": "none"}, "notes_on_the_results": {"notes": ["Within 1.5 eV of the Fermi level the density of states, per eV and atom and averaged over about 0.1 eV, is highest (0.81) at −0.15 eV. Within 1.5 eV of the Fermi level it is lowest (0.31) at +1.40 eV."]}, "run_times": {"this_property": ["Our DFT code, r²SCAN single point with density of states (10 atoms, 256 k-points, 1,575-point k-mesh for the density of states): 37 s on 16 vCPUs (AMD EPYC)."]}}